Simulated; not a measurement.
{"formula": "AsOF", "space_group": "P2_1", "property": "dielectric response", "method": {"name": "r²SCAN perturbation theory for the field, and r²SCAN+rVV10 finite displacements for the vibrations, at 0 K", "program": "dft", "known_error": "In our tests against measurements, in r²SCAN, electronic permittivities of main-group and closed-shell compounds were typically 4% too high (65 crystals), and static ones under 20 were 4% off (85, mostly measured at room temperature)."}, "notes": ["The indices and the reflectance, at normal incidence, hold well below the gap and above the vibrations, and the polarisability is by Clausius and Mossotti's relation. A single permittivity is a mean over directions, and the single index and the reflectance follow from the mean electronic permittivity. The principal indices are listed lowest first, and the birefringence is their spread.", "Tensors have x along a and y in the plane of a and b, and a Born tensor is that of the atom at its site's listed position, with a row for each direction of the field.", "The listed frequencies are harmonic, at Γ and transverse, with each degenerate set given once. Stability away from Γ wasn't calculated.", "The static permittivity is for a cell that keeps its shape, so it leaves out any part from a piezoelectric strain.", "The remaining notes are on the crystal's structure and ground state.", "The gap in r²SCAN+rVV10 is typically 20 to 30% too narrow, by our tests."], "structure": {"cell": {"a": 4.091, "b": 4.363, "c": 5.549, "beta": 104.79}, "sites": [["As", "2a", 0.165, 0, 0.2008], ["O", "2a", 0.1936, 0.6926, 0.9973], ["F", "2a", 0.1056, 0.2955, 0.6533]], "relaxed_in": "r²SCAN+rVV10", "starting_structure": "a calculated one from the Alexandria database"}, "values": {"static_permittivity": 5.15, "electronic_permittivity": 2.88, "ionic_permittivity": 2.27, "refractive_index": 1.7, "principal_refractive_indices": [1.623, 1.685, 1.778], "birefringence": 0.156, "reflectance_below_the_gap": 0.067, "electronic_polarisability_Å3_per_formula_unit": 4.4, "static_permittivity_tensor": [[3.59, 0, -0.26], [0, 6.8, 0], [-0.26, 0, 5.05]], "electronic_permittivity_tensor": [[2.65, 0, -0.05], [0, 3.16, 0], [-0.05, 0, 2.83]], "born_charges_e": [{"site": "As", "mean": 2.77, "tensor": [[2.37, -0.01, -0.2], [-0.75, 3.33, 0.2], [-0.21, 0.1, 2.62]]}, {"site": "O", "mean": -1.7, "tensor": [[-1.1, 0.02, -0.15], [-0.72, -2.43, -1.62], [-0.51, -0.85, -1.57]]}, {"site": "F", "mean": -1.07, "tensor": [[-1.27, 0.43, 0.35], [0.36, -0.89, -0.23], [0.72, -0.51, -1.05]]}], "infrared_active_frequencies_cm-1": [84, 114, 118, 190, 224, 227, 293, 319, 362, 501, 532, 564, 590, 614, 797], "permittivity_that_each_adds": [0.01, 0.0, 0.3, 0.31, 0.16, 0.06, 0.12, 0.09, 0.02, 0.06, 0.13, 0.33, 0.07, 0.53, 0.1], "other_optical_frequencies_cm-1": [], "highest_polar_longitudinal_frequency_cm-1": 846}, "ground_state": {"method": "r²SCAN+rVV10", "program": "dft", "energy_above_hull_meV_per_atom": 10, "magnetic_order": "none"}, "notes_on_the_results": {"notes": ["Of the 2.27 that the ions add to the mean permittivity, 0.53 comes from the vibration at 614 cm⁻¹ (kinetic energy 88% O), 0.33 from that at 564 cm⁻¹ (65% F, 23% As and 12% O) and 0.31 from that at 190 cm⁻¹ (47% As, 27% F and 26% O). The lowest vibration that adds 0.1 or more is at 118 cm⁻¹ (60% F and 30% As), and adds 0.30. The polar vibrations' mean frequency, weighted by what each adds and taken over inverse squares, is 238 cm⁻¹.", "The lowest optical vibration's kinetic energy is 40% F, 33% As and 27% O, and the highest one's 85% O.", "The remaining notes are on the crystal's structure and ground state.", "The crystal's relaxation began in space group P1 with 6 atoms in the primitive cell, and ended within 0.03 Å of the higher symmetry of space group P2_1.", "The crystal lies 10 meV per atom above another structure of this formula, one from Alexandria in space group Cc."]}, "run_times": {"this_property": ["r²SCAN+rVV10 finite-difference Γ-point phonons with their ground state (6 atoms, 96 k-points): 3.4 min on 16 vCPUs (AMD EPYC).", "r²SCAN DFPT permittivity and Born charges with their ground state (6 atoms, 96 k-points, 192-point k-mesh for the field's response in a reduced basis, 384-point k-mesh for the sum of the electric susceptibility): 74 s on 16 vCPUs (Intel Xeon).", "Together these used 75 vCPU-minutes."]}}